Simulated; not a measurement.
{"formula": "HfFeAl", "space_group": "Imma", "property": "magnetic ground state among collinear orders", "method": {"name": "r²SCAN", "program": "dft", "known_error": "On metals of V to Ni other than oxides and halides in our tests, it told rightly whether a magnet has a net moment or is an antiferromagnet in 82 of 96, made strong magnets' net moments 14% too large on average, and gave moments to 13 of 22 that have no magnetic order. Its competing phases and elements may have used any of our builds. Put on one zero, their energies agreed within 0.13 meV per atom in nine of ten, but about one magnetic run in fifty ended in another state."}, "notes": ["The moments are spins alone, and a site's is that within a sphere whose radius is about 0.4 of its atom's shortest bond.", "The values with spin–orbit coupling rest on a further run, with no atom moved and the spins started along c. All the others leave it out.", "The polarisation is averaged over about 0.1 eV.", "Moments that are too large can reverse the polarisation's sign, as they do in iron.", "r²SCAN puts the magnetic metals Cr, Fe and Co too low in energy beside many of their compounds, so one that has been made can seem unstable, most of all where that element is among its competing phases.", "In our tests r²SCAN made most magnetic metals' net moments too large, a few by over half. A weak moment can be several times too large, and even a large one may not be real."], "caution": "Some of these results are doubtful; see the notes after them.", "values": {"magnetic_order": "ferromagnetic", "kind_of_order_is_decided_in_this_method": true, "net_moment_μB_per_formula_unit": 1.42, "magnetisation_T": 0.35, "site_moments_μB": {"Hf": -0.42, "Fe": 2.31, "Al": -0.04}, "spin_polarisation_at_fermi_level_percent": 11, "with_spin_orbit": {"sizes_of_spin_moments_μB": {"Hf": 0.41, "Fe": 2.3}, "net_spin_moment_μB_per_formula_unit": 1.42}, "without_it_on_the_same_k_points": {"sizes_of_spin_moments_μB": {"Hf": 0.42, "Fe": 2.3}, "net_spin_moment_μB_per_formula_unit": 1.4}, "list_of_orders": [{"order": "parallel spins", "energy_meV_per_magnetic_atom": 0}, {"order": "spins opposed in none of the Fe–Fe pairs at 2.54 Å, 1/4 at 4.41 Å and half at 5.18 Å", "energy_meV_per_magnetic_atom": 22}, {"order": "spins opposed in none of the Fe–Fe pairs at 2.54 Å, all at 4.41 Å and none at 5.18 Å", "energy_meV_per_magnetic_atom": 55}, {"order": "spins opposed in none of the Fe–Fe pairs at 2.54 Å, half at 4.41 Å and all at 5.18 Å", "energy_meV_per_magnetic_atom": 58}, {"order": "spins opposed in all of the Fe–Fe pairs at 2.54 Å, all at 4.41 Å and none at 5.18 Å", "energy_meV_per_magnetic_atom": 198}]}, "structure": {"cell": {"a": 5.082, "b": 5.172, "c": 7.144}, "sites": [["Hf", "4e", 0, 0.25, 0.6196], ["Fe", "4c", 0.25, 0.25, 0.25], ["Al", "4a", 0, 0, 0]], "relaxed_in": "r²SCAN", "starting_structure": "a calculated one from the Alexandria database"}, "ground_state": {"method": "r²SCAN", "program": "dft", "energy_above_hull_meV_per_atom": 9}, "notes_on_the_results": {"notes": ["By their coarse meshes of k-points, the list's energies can be several meV off.", "The opposed moments on Hf are too small to count in the order's name, and over 0.5 μB they would make it ferrimagnetic.", "This is the lowest state found from 17 collinear starts. The list's distances and energies, per Fe, are from rougher runs with fewer k-points, on the structure relaxed from parallel spins. With the two compared states relaxed and with the full k-points, the best other state of short period (spins opposed in none of the pairs at 2.54 Å, all at 4.41 Å and none at 5.18 Å) lies 53 meV per Fe higher. An order that turns over less often, as with two layers up and two down, or unevenly, as with one spin in four, lies closer to parallel spins, at +21 meV per Fe with the full k-points, but isn't counted as the best other state. The list leaves out further states, from +109 up."]}}